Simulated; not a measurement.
{"formula": "Rb2RuCl6", "space_group": "Fm-3m", "property": "band gap", "method": {"name": "HSE06, without phonons or spin–orbit coupling", "program": "dft", "known_error": "In our one test on a magnet of a 4d or 5d metal HSE06's gap was about 2 eV wider than the measured one, and in 44 magnetic insulators of 3d metals it missed by 0.7 eV on average."}, "notes": ["The least direct gap is taken within one spin.", "HSE06's band edges were sought on its k-mesh, at points where the ground state's bands lie at or near their edges, and where its own levels pointed to a narrower gap. So a place that symmetry doesn't fix is usually taken from those bands, and is only rough.", "Coordinates of k are in the reciprocal axes of the conventional cell.", "The remaining notes are on the crystal's structure and ground state.", "r²SCAN+rVV10 can choose the wrong magnetic order, or give one to a crystal that really has none."], "caution": "The crystal's structure or ground state is in some doubt; see the notes after the results.", "structure": {"cell": {"a": 9.806}, "sites": [["Rb", "8c", 0.25, 0.25, 0.25], ["Ru", "4a", 0, 0, 0], ["Cl", "24e", 0.2383, 0, 0]], "relaxed_in": "r²SCAN+rVV10", "starting_structure": "a calculated one, made by putting other elements into a structure from the Materials Project or the Crystallography Open Database and relaxing it with the learned potential PET-OMat"}, "values": {"band_gap_eV": 1.69, "gap_type": "indirect", "valence_top_at": "near k = (0.95, 0.5, 0.05)", "conduction_bottom_at": "Γ", "least_direct_gap_eV": 1.87, "least_direct_gap_at": "near k = (0.59, 0.28, 0.28)"}, "ground_state": {"method": "r²SCAN+rVV10", "program": "dft", "energy_above_hull_meV_per_atom": 0, "band_gap_eV": 0.31, "magnetic_order": "ferromagnetic", "kind_of_order_is_decided_in_this_method": false}, "notes_on_the_results": {"notes": ["Both edges belong to the minority spin.", "The remaining notes are on the crystal's structure and ground state.", "The magnetic order is undecided, since the lowest states are too close to rank with confidence.", "A distortion to a lower symmetry strains the crystal by up to 0.4%, which is averaged out in the structure that is given.", "The ground state leaves out spin–orbit coupling, which is strong on Ru, and can change or remove the moments, and with them the order and any gap."]}, "run_times": {"this_property": ["HSE06 single point with band energies (9 atoms, 3×3×3 k-mesh, bands at 5 k-points, spin-polarised): 14 s on 16 vCPUs (AMD EPYC)."]}}